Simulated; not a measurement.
{"formula": "Na2S2O6", "space_group": "P-31m", "property": "relaxed structure and formation energy", "method": {"name": "r²SCAN", "program": "dft", "known_error": "On oxides and halides in our tests, it missed measured formation enthalpies by 0.07 eV per atom and volumes by 1% on average. Its competing phases and elements may have used any of our builds. Put on one zero, their energies agreed within 0.13 meV per atom in nine of ten, but about one magnetic run in fifty ended in another state."}, "notes": ["A learned potential took the relaxation's first steps, and DFT finished it. No distortion of lower symmetry was looked for, except any that an order of spins or orbitals brings, so the crystal may be unstable against one.", "The hull is built from a list of measured and predicted phases of these elements, in the same method. Most of those were relaxed by a learned potential and then loosely by DFT, which in a few left the potential's cell as it was.", "The formation energy is relative to bcc Na, orthorhombic S₈ and O₂ molecules.", "The gap in r²SCAN is typically 20 to 30% too narrow, by our tests."], "caution": "Some of these results are doubtful; see the notes after them.", "values": {"formation_energy_eV_per_atom": -1.681, "energy_above_hull_meV_per_atom": 61, "cohesive_energy_eV_per_atom": 4.19, "band_gap_eV": 5.53, "gap_is_direct": true, "least_direct_gap_eV": 5.53, "density_g_per_cm3": 2.51, "volume_Å3_per_atom": 13.66, "magnetic_order": "none", "dimensions_of_bonding": 3, "is_polar": false, "nearest_neighbours_Å": {"S–O": 1.46, "Na–O": 2.39}, "neighbours": {"Na": "6 O at 2.39 Å [NaO₆ octahedron, angles 79 to 100°]", "S": "3 O at 1.46 Å and 1 S at 2.16 Å", "O": "1 S at 1.46 Å and 2 Na at 2.39 Å"}, "shortest_distances_of_other_pairs_Å": {"Na–Na": 3.06}, "lowest_mixture_of_other_formulas": [{"formula": "Na2S2O7", "space_group": "P-1", "share_of_atoms": 0.733, "formation_energy_eV_per_atom": -1.748, "structure_is_from": "the Materials Project"}, {"formula": "Na2SO4", "space_group": "Fddd", "share_of_atoms": 0.233, "formation_energy_eV_per_atom": -1.969, "structure_is_from": "the Materials Project"}, {"formula": "S", "share_of_atoms": 0.033}], "energy_above_that_mixture_meV_per_atom": 61}, "measured": ["Measured on Na2S2O6 (phase not stated): formation enthalpy -399.9 kcal/mol (298 K).", "Measured on Na2S2O6 (phase not stated): formation enthalpy -399.9 kcal/mol, or -1.734 eV/atom (298 K)."], "structure": {"cell": {"a": 5.308, "c": 5.599}, "sites": [["Na", "2c", "1/3", "2/3", 0], ["S", "2e", 0, 0, 0.3071], ["O", "6k", 0.2662, 0, 0.2411]], "relaxed_in": "r²SCAN", "before_relaxation": {"source": "a calculated one from the Alexandria database", "space_group": "P-31m", "cell": {"a": 5.407, "c": 5.698}, "sites": [["Na", "2c", "1/3", "2/3", 0], ["S", "2e", 0, 0, 0.3065], ["O", "6k", 0.2632, 0, 0.2412]]}}, "notes_on_the_results": {"notes": ["Through its 6 O, Na shares edges with 3 Na, and corners with 6 S. Through its 3 O, S shares corners with 6 Na.", "Learned potentials relaxed some other structures of this formula and put them higher, and DFT didn't calculate them, so one may still be lower. The nearest is in space group P6_3mc, and is estimated to lie about 35 meV per atom higher.", "The relaxed crystal is itself among the listed phases, one from Alexandria.", "No moments survive from a start with parallel spins.", "The band gap is direct, at A."]}, "run_times": {"relaxation_and_ground_state": ["The learned potential PET-MAD, first guess at the structure, which DFT may not use (10 atoms): 12 s on 4 vCPUs (Intel Xeon).", "r²SCAN single point, 2 runs (10 atoms): 8 s (81 k-points, spin-polarised) and 10 s (7×7×7 k-mesh) on 4 vCPUs (Intel Xeon).", "r²SCAN relaxation (10 atoms, 81 k-points, 6 steps): 10 s on 4 vCPUs (Intel Xeon).", "r²SCAN single point with band energies, 2 runs (10 atoms, 81 k-points): 6 s (bands at 15 k-points) and 13 s (bands at 67 k-points) on 4 vCPUs (Intel Xeon).", "Together these used 3.9 vCPU-minutes."]}}